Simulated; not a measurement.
{"formula": "KBa2MnCl8", "space_group": "P-1", "property": "orbital make-up of the electronic states", "method": {"name": "r²SCAN+U+rVV10 (U = 1.7 eV on Mn), with Löwdin's projections of the states", "program": "our DFT code", "known_error": "In our tests on eleven compounds of Cr to Ni, VASP's U, which acts on other orbitals than our DFT code's, gave the d states 1 to 9 points more of the valence edge, in one made the lowest empty state another band's, and moved the d states' centre up by up to 0.4 eV and the anion's p down by up to 0.6 in the five where those were compared, while another choice of orbitals often changes a share by 10 to 60% of itself."}, "notes": ["Our DFT code projects the states on free atoms' orbitals, made orthogonal by Löwdin's method, and our own script averages over energy, so counts and shares are approximate.", "A shell's centre is the mean energy of the middle 80% of its filled states, over all its element's atoms, and its marks are the means around their 10% and 90% points. Its count includes its share of the bonds, so a formally empty shell has one too.", "Energies are from the valence-band top, and states are counted down to −12 eV, or −17 for K 3p, Ba 5p and Cl 3p. A shell may have gaps between its marks, so its centre is a mean and needn't be a level. Weight in a distant band can pull a mark far out, and the centre too.", "The U lowers the filled states of the shell that it acts on and raises the empty ones, so these figures depend on its size.", "The shares of the highest filled and the lowest empty state are means over any states that are degenerate with them. Those within 0.3 eV can differ, since a flatter band nearby can outweigh that state.", "The rest of the states lies in shells that aren't named, such as most elements' outer s, or in no orbital, as between the atoms. Most metals' empty p shells aren't projected on, so their neighbours' counts and shares take in part of that weight.", "The empty d shell of Ba is projected on for the shares, and not for the counts.", "The d shell of Ba is wide enough to take in part of the neighbours' states, so its weight in the filled states can be too high.", "These states are calculated without spin–orbit coupling, which would split Ba 5p.", "The remaining notes are on the crystal's structure and ground state.", "In our tests on five chlorides and bromides, the gap in r²SCAN with a U was up to 1.5 eV too narrow.", "r²SCAN+U+rVV10 can choose the wrong magnetic order, or give one to a crystal that really has none."], "caution": "The crystal's structure or ground state is in some doubt; see the notes after the results.", "structure": {"cell": {"a": 5.847, "b": 6.837, "c": 8.695, "alpha": 89.17, "beta": 74.16, "gamma": 85.49}, "sites": [["K", "1a", 0, 0, 0], ["Ba", "2i", 0.326, 0.4822, 0.2866], ["Mn", "1b", 0, 0, 0.5], ["Cl", "2i", 0.1657, 0.2313, 0.6155], ["Cl", "2i", 0.2068, 0.7116, 0.6295], ["Cl", "2i", 0.276, 0.3618, 0.9702], ["Cl", "2i", 0.317, -0.0105, 0.272]], "relaxed_in": "r²SCAN+U+rVV10 (U = 1.7 eV on Mn)", "starting_structure": "a calculated one from the Alexandria database"}, "values": {"filled_shells": {"K 3p": {"electrons_per_atom": 6.0, "centre_eV": -11.94, "lower_mark_eV": -12.0, "upper_mark_eV": -11.8}, "Ba 5p": {"electrons_per_atom": 6.0, "centre_eV": -11.03, "lower_mark_eV": -11.5, "upper_mark_eV": -10.8}, "Mn 3d": {"electrons_per_atom": 5.1, "centre_eV": -3.74, "lower_mark_eV": -4.7, "upper_mark_eV": -1.4}, "Cl 3p": {"electrons_per_atom": 5.7, "centre_eV": -1.74, "lower_mark_eV": -3.5, "upper_mark_eV": -0.6}}, "shares_within_0.3_eV_of_the_valence_band_top_percent": {"Cl 3p": 91, "Mn 3d": 6, "Ba 5d": 2, "the rest": 2}, "shares_within_0.3_eV_of_the_conduction_band_bottom_percent": {"Cl 3p": 60, "Mn 3d": 37, "Ba 5d": 1, "the rest": 3}, "shares_of_the_highest_filled_state_percent": {"Cl 3p": 84, "Mn 3d": 14, "Ba 5d": 1, "the rest": 2}, "shares_of_the_lowest_empty_state_percent": {"Cl 3p": 58, "Mn 3d": 38, "the rest": 4}, "other_spins_edge_below_the_valence_band_top_eV": 0.12, "other_spins_edge_above_the_conduction_band_bottom_eV": 2.42, "top_and_bottom_have_opposite_spins": false}, "ground_state": {"method": "r²SCAN+U+rVV10", "program": "our DFT code", "energy_above_hull_meV_per_atom": 66, "magnetic_order": "ferromagnetic", "kind_of_order_is_decided_in_this_method": false}, "notes_on_the_results": {"notes": ["The highest energy at which K 3p holds most of the states is −11.83 eV, and the next band begins 0.60 eV above that. The highest energy at which Ba 5p holds most of the states is −10.68 eV, and the next band begins 5.85 eV above that.", "The remaining notes are on the crystal's structure and ground state.", "The magnetic order is undecided, since the lowest states are too close to rank with confidence.", "The gap depends on the order: in r²SCAN+U+rVV10 and on the same k-points, another state, with opposed spins and no net moment, has a gap that is 0.06 eV wider.", "The electrons with a U may settle in several states, and this is the lowest that a search found in this cell."]}, "run_times": {"this_property": ["Our DFT code, r²SCAN+U+rVV10 single point with density of states, 2 runs (12 atoms, 60 k-points, 560-point k-mesh for the density of states, spin-polarised): 2.1 to 2.7 min each on 16 vCPUs (Intel Xeon).", "Of these, the runs added for the analysis of the shells (methods run: r²SCAN+U+rVV10) used 43 vCPU-minutes.", "Of these, the runs added for the analysis of the band edges (methods run: r²SCAN+U+rVV10) used 34 vCPU-minutes.", "A calculation may also rest on runs that weren't added for it."]}}